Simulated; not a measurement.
{"formula": "Hf3Pt12Cu", "space_group": "P4/mmm", "property": "orbital make-up of the electronic states", "method": {"name": "r²SCAN, with Löwdin's projections of the states", "program": "our DFT code", "known_error": "In our tests on 61 crystals, our DFT code and VASP agreed within 0.05 eV on a centre and 1 point on a share nine times in ten, but another choice of orbitals often changes a share by 10 to 60% of itself, and typically moves a centre by 0.1 eV, or by 0.3 for an early metal's d and 0.7 for a metal's p."}, "notes": ["Our DFT code projects the states on free atoms' orbitals, made orthogonal by Löwdin's method, and our own script averages over energy, so counts and shares are approximate.", "A shell's centre is the mean energy of the middle 80% of its filled states, over all its element's atoms, and its marks are the means around their 10% and 90% points. Its count includes its share of the bonds, so a formally empty shell has one too.", "Energies are from the Fermi level, and states are counted down to −12 eV, or −17 for Hf 5d. A shell may have gaps between its marks, so its centre is a mean and needn't be a level. Weight in a distant band can pull a mark far out, and the centre too.", "Densities of states are of both spins, and are converged to about 5%, except beside narrow peaks and in dips. Those at the Fermi level are averaged over about 0.1 eV, so beside a steep edge they take in its tail.", "The rest of the states lies in shells that aren't named, such as most elements' outer s, or in no orbital, as between the atoms. Most metals' empty p shells aren't projected on, so their neighbours' counts and shares take in part of that weight.", "These states are calculated without spin–orbit coupling, which would split Hf 5d and Pt 5d."], "values": {"filled_shells": {"Hf 5d": {"electrons_per_atom": 2.9, "centre_eV": -3.95, "lower_mark_eV": -6.5, "upper_mark_eV": -1.2}, "Pt 5d": {"electrons_per_atom": 8.9, "centre_eV": -3.62, "lower_mark_eV": -6.0, "upper_mark_eV": -1.1}, "Cu 3d": {"electrons_per_atom": 9.8, "centre_eV": -1.94, "lower_mark_eV": -3.7, "upper_mark_eV": -0.8}}, "states_at_the_fermi_level_per_eV_per_atom": 0.55, "mean_states_per_eV_per_atom_in_ranges_from_the_fermi_level": {"−1.5 to 0 eV": 0.86, "−0.3 to 0 eV": 0.66, "0 to 0.3 eV": 0.46, "0 to 1.5 eV": 0.23}, "shares_at_the_fermi_level_percent": {"Pt 5d": 76, "Hf 5d": 7, "Cu 3d": 6, "the rest": 12}, "states_at_the_fermi_level_per_eV_per_atom_of_its_element": {"Hf 5d": 0.19, "Pt 5d": 0.55, "Cu 3d": 0.49}}, "structure": {"cell": {"a": 3.983, "c": 15.812}, "sites": [["Hf", "1a", 0, 0, 0], ["Hf", "2g", 0, 0, 0.2585], ["Pt", "1c", 0.5, 0.5, 0], ["Pt", "1d", 0.5, 0.5, 0.5], ["Pt", "2h", 0.5, 0.5, 0.2526], ["Pt", "4i", 0, 0.5, 0.1268], ["Pt", "4i", 0, 0.5, 0.3797], ["Cu", "1b", 0, 0, 0.5]], "relaxed_in": "r²SCAN", "starting_structure": "a calculated one from the Alexandria database"}, "ground_state": {"method": "r²SCAN", "program": "our DFT code", "energy_above_hull_meV_per_atom": 0, "magnetic_order": "none"}, "notes_on_the_results": {"notes": ["Within 1.5 eV of the Fermi level the density of states, per eV and atom and averaged over about 0.1 eV, is highest (1.19) at −1.10 eV. Within 1.5 eV of the Fermi level it is lowest (0.044) at +0.80 eV."]}, "run_times": {"this_property": ["Our DFT code, r²SCAN single point with density of states (16 atoms, 243 k-points, 1,445-point k-mesh for the density of states): 67 s on 16 vCPUs (Intel Xeon)."]}}